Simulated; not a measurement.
{"formula": "CsLi2AcSb2", "space_group": "P-3m1", "property": "Mössbauer parameters", "of": {"nucleus": "121Sb"}, "method": {"name": "r²SCAN+rVV10", "program": "dft", "known_error": "In our tests its isomer shifts missed 16 measured ones by 0.5 mm/s on average, and its quadrupole couplings missed 83 measured ones of various elements, three of them Sb's, by 10% in the median."}, "notes": ["The parameters are for atoms at rest. Velocities are for the γ ray of 37.13 keV. The coupling is eQVzz, for the ground level's tabulated quadrupole moment Q of −543 mb (Stone, IAEA, INDC(NDS)-0833, 2021).", "The isomer shift is against InSb, from the density at the nucleus by a straight line that is fitted to the measured shifts of 16 sites. In our tests that line put InSb itself at +0.47 mm/s, and not at zero. How well it ranks similar crystals hasn't been tested.", "Spin–orbit coupling is left out, which can move the gradients at and beside Sb. In our tests it moved some heavy elements' by next to nothing, and Bi's in Bi₂Se₃ by over half.", "The remaining notes are on the crystal's structure and ground state.", "Without spin–orbit coupling, a narrow gap in r²SCAN+rVV10 of a compound of Sb, Te, Hg or Tl can be too wide as well as too narrow.", "With spin–orbit coupling a gap in r²SCAN+rVV10 is usually too narrow, so it needn't be nearer the real one than the gap without."], "structure": {"cell": {"a": 4.835, "c": 9.88}, "sites": [["Cs", "1a", 0, 0, 0], ["Li", "2d", "1/3", "2/3", 0.2724], ["Ac", "1b", 0, 0, 0.5], ["Sb", "2d", "1/3", "2/3", 0.7026]], "relaxed_in": "r²SCAN+rVV10", "starting_structure": "a calculated one from the Alexandria database"}, "values": {"sites": {"Sb": {"isomer_shift_mm_per_s": 1.46, "quadrupole_coupling_mm_per_s": -0.85, "Vzz_1e21_V_per_m2": 1.94, "asymmetry": 0, "Vzz_axis": "along c"}}}, "ground_state": {"method": "r²SCAN+rVV10", "program": "dft", "energy_above_hull_meV_per_atom": 0, "magnetic_order": "none"}, "notes_on_the_results": {"notes": ["By Löwdin's projections, Sb's valence shell holds 1.53 s and 4.17 p electrons, of which the p orbital along the axis of Vzz holds 1.37 electrons, and the two across it 1.40 each on average. These counts move charge from anions to cations, so they compare only between sites with like neighbours, and to about 0.03 electron. In our tests an imbalance of under 0.2 electron followed the gradient poorly. In a few test crystals an s electron was worth about −19 mm/s of shift, and a p electron +1."]}, "run_times": {"this_property": ["r²SCAN+rVV10 single point with electric field gradients (6 atoms, 243 k-points): 22 s on 4 vCPUs (Intel Xeon).", "r²SCAN+rVV10 single point (6 atoms, 243 k-points): 27 s on 4 vCPUs (Intel Xeon).", "Together these used 3.3 vCPU-minutes."]}}